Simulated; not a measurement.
{"formula": "Mg2AgAu4Sn", "space_group": "R-3m", "property": "Mössbauer parameters", "of": {"nucleus": "197Au"}, "method": {"name": "r²SCAN", "program": "dft", "known_error": "Those of linear gold(I) were 11 to 38% too small, and those of square-planar gold(III) up to 1.9 mm/s off, most of all where the measured one is near zero."}, "notes": ["Spin–orbit coupling is left out, which can move the gradients at and beside Au and Sn. In our tests it moved some heavy elements' by next to nothing, and Bi's in Bi₂Se₃ by over half.", "The line was fitted to shifts from −1.47 to +2.45 mm/s, so one outside that range may be further off."], "structure": {"cell": {"a": 4.667, "c": 23.301}, "sites": [["Mg", "6c", 0, 0, 0.2549], ["Ag", "3a", 0, 0, 0], ["Au", "6c", 0, 0, 0.1224], ["Au", "6c", 0, 0, 0.3747], ["Sn", "3b", 0, 0, 0.5]], "relaxed_in": "r²SCAN", "starting_structure": "a calculated one from the Alexandria database"}, "values": {"sites": {"Au1": {"isomer_shift_mm_per_s": null, "quadrupole_splitting_mm_per_s": -0.36, "Vzz_1e21_V_per_m2": -3.42, "asymmetry": 0, "Vzz_axis": "along c (along its bonds to Ag and Mg)"}, "Au2": {"isomer_shift_mm_per_s": null, "quadrupole_splitting_mm_per_s": 0.26, "Vzz_1e21_V_per_m2": 2.48, "asymmetry": 0, "Vzz_axis": "along c (along its bonds to Mg and Sn)"}}}, "ground_state": {"method": "r²SCAN", "program": "dft", "energy_above_hull_meV_per_atom": 59, "magnetic_order": "none"}, "notes_on_the_results": {"notes": ["The parameters are for atoms at rest. Velocities are for the γ ray of 77.3 keV. The splitting has the sign of eQVzz, for the ground level's tabulated quadrupole moment Q of +547 mb (Stone, IAEA, INDC(NDS)-0833, 2021). A site's number counts its element's sites in the structure's order.", "At Au1 the isomer shift comes out as +3.25 mm/s.", "At Au2 the isomer shift comes out as +2.75 mm/s.", "By Löwdin's projections in the DFT code, Au1's d orbitals hold 9.76 electrons, and dxy + dx²−y² − (dxz + dyz)/2 − dz² is −0.03, with z along the axis of Vzz; Au2's d orbitals hold 9.81 electrons, and dxy + dx²−y² − (dxz + dyz)/2 − dz² is +0.02, with z along the axis of Vzz. These counts move charge from anions to cations, so they compare only between sites with like neighbours, and to about 0.03 electron. A positive imbalance makes Vzz more positive, but uneven p orbitals, which aren't counted, often outweigh it.", "The isomer shift is against a source in Pt, from the density at the nucleus by a straight line that is fitted to the measured shifts of 12 sites. It misses those by nearly a fifth of their range, so the shift isn't given as a value."]}, "run_times": {"this_property": ["r²SCAN single point with electric field gradients (8 atoms, 2,916 k-points): 86 s on 4 vCPUs (Intel Xeon).", "r²SCAN single point with electric field gradients on a coarser k-mesh as a check (8 atoms, 1,372 k-points): 67 s on 4 vCPUs (Intel Xeon).", "r²SCAN single point (8 atoms, 784 k-points): 35 s on 4 vCPUs (AMD EPYC).", "Together these used 13 vCPU-minutes."]}}